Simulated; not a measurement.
{"series": "β-Hydride elimination from X in HfX4, in the gas", "what_changes": "the ligand X", "about": "These values are gathered from the members' own records, and the series may have further members that aren't given here. A pair of members is compared in the methods that have both. The methods disagree on it if two put it in opposite orders, each by more than any stated margin, and it's otherwise too close to tell if one is within that margin. Signs are counted likewise. A percentage is null where the mean size is within the margin. Agreement between methods doesn't show that they're right.", "quantities": [{"quantity": "the reaction's enthalpy at 298 K, in kJ/mol", "methods_and_checks": ["Single points, in Gaussian bases, on PBE0-D3(BJ) structures, with shared vibrational and spin–orbit terms. CCSD(T) is in a triple-zeta basis, with MP2's correction to quadruple zeta. A member may never have been made. The check that follows covers only the members that are marked as within it. On 16 measured enthalpies of reductive elimination (of H2, CH4, SiH4 or a halogen, mostly from groups 13 and 14), ωB97M-V is off by a mean of 11 kJ/mol (3.7%), and passes the marks that were set beforehand."], "members": [{"member": "HfEt4 (X = Et)", "ωB97M-V": 123.4, "PBE0-D3(BJ)": 138.7, "r²SCAN-D4": 132.8, "ωB97M(2)": 128.3, "CCSD(T)": 122.8}, {"member": "Hf(nPr)4 (X = nPr, propyl)", "ωB97M-V": 117.7, "PBE0-D3(BJ)": 128.6, "r²SCAN-D4": 121.6, "ωB97M(2)": 122.3, "CCSD(T)": 117.9}, {"member": "Hf(iPr)4 (X = iPr, isopropyl)", "ωB97M-V": 108.2, "PBE0-D3(BJ)": 118.9, "r²SCAN-D4": 110.4, "ωB97M(2)": 111.5, "CCSD(T)": 109.0}, {"member": "Hf(iBu)4 (X = iBu, isobutyl)", "ωB97M-V": 114.8, "PBE0-D3(BJ)": 122.4, "r²SCAN-D4": 115.8, "ωB97M(2)": 119.6}, {"member": "Hf(tBu)4 (X = tBu, tert-butyl)", "ωB97M-V": 94.9, "PBE0-D3(BJ)": 103.2, "r²SCAN-D4": 92.3, "ωB97M(2)": 99.6}, {"member": "Hf(vinyl)4 (X = vinyl, vinyl)", "ωB97M-V": 182.6, "PBE0-D3(BJ)": 197.6, "r²SCAN-D4": 195.4, "ωB97M(2)": 176.2, "CCSD(T)": 177.6}, {"member": "Hf(NHMe)4 (X = NHMe, methylamido)", "ωB97M-V": 200.0, "PBE0-D3(BJ)": 213.0, "r²SCAN-D4": 209.7, "ωB97M(2)": 203.7, "CCSD(T)": 202.1}, {"member": "Hf(NMe2)4 (X = NMe2, dimethylamido)", "ωB97M-V": 186.1, "PBE0-D3(BJ)": 198.2, "r²SCAN-D4": 192.2, "ωB97M(2)": 190.0, "CCSD(T)": 188.8}, {"member": "Hf(NEtMe)4 (X = NEtMe, ethylmethylamido)", "ωB97M-V": 164.9, "PBE0-D3(BJ)": 172.9, "r²SCAN-D4": 165.5, "ωB97M(2)": 169.1}, {"member": "Hf(NEt2)4 (X = NEt2, diethylamido)", "ωB97M-V": 162.2, "PBE0-D3(BJ)": 169.8, "r²SCAN-D4": 160.8, "ωB97M(2)": 165.5}, {"member": "Hf(NiPr2)4 (X = NiPr2, diisopropylamido)", "ωB97M-V": 136.4, "PBE0-D3(BJ)": 134.8, "r²SCAN-D4": 123.2, "ωB97M(2)": 136.3}, {"member": "Hf(OMe)4 (X = OMe, methoxo)", "ωB97M-V": 242.4, "PBE0-D3(BJ)": 252.3, "r²SCAN-D4": 253.3, "ωB97M(2)": 243.6, "CCSD(T)": 250.5}, {"member": "Hf(OEt)4 (X = OEt, ethoxo)", "ωB97M-V": 218.6, "PBE0-D3(BJ)": 225.4, "r²SCAN-D4": 224.8, "ωB97M(2)": 221.4, "CCSD(T)": 231.0}, {"member": "Hf(OiPr)4 (X = OiPr, isopropoxo)", "ωB97M-V": 206.0, "PBE0-D3(BJ)": 210.6, "r²SCAN-D4": 209.4, "ωB97M(2)": 210.2}], "agreement": {"margin": 4.0, "all methods": {"on_each_member's_sign": {"agree": 14, "disagree": 0}, "on_each_pair's_order": {"agree": 84, "disagree": 1, "too_close_to_tell": 6}}, "PBE0-D3(BJ) against ωB97M-V": {"on_each_member's_sign": {"agree": 14, "disagree": 0}, "on_each_pair's_order": {"agree": 85, "disagree": 0, "too_close_to_tell": 6}, "mean_difference": 9.16, "mean_absolute_difference_as_percent_of_the_mean_size": 5.8, "mean_absolute_difference_in_changes_between_members_as_percent_of_their_mean_size": 9.0}, "r²SCAN-D4 against ωB97M-V": {"on_each_member's_sign": {"agree": 14, "disagree": 0}, "on_each_pair's_order": {"agree": 85, "disagree": 1, "too_close_to_tell": 5}, "mean_difference": 3.5, "mean_absolute_difference_as_percent_of_the_mean_size": 3.7, "mean_absolute_difference_in_changes_between_members_as_percent_of_their_mean_size": 13.8}, "ωB97M(2) against ωB97M-V": {"on_each_member's_sign": {"agree": 14, "disagree": 0}, "on_each_pair's_order": {"agree": 88, "disagree": 0, "too_close_to_tell": 3}, "mean_difference": 2.79, "mean_absolute_difference_as_percent_of_the_mean_size": 2.3, "mean_absolute_difference_in_changes_between_members_as_percent_of_their_mean_size": 5.1}, "CCSD(T) against ωB97M-V": {"on_each_member's_sign": {"agree": 8, "disagree": 0}, "on_each_pair's_order": {"agree": 27, "disagree": 0, "too_close_to_tell": 1}, "mean_difference": 2.59, "mean_absolute_difference_as_percent_of_the_mean_size": 2.3, "mean_absolute_difference_in_changes_between_members_as_percent_of_their_mean_size": 10.4}}}, {"quantity": "the saddle point's enthalpy over the separate reactants at 298 K, in kJ/mol", "methods_and_checks": ["Single points, in Gaussian bases, on PBE0-D3(BJ) structures, with shared vibrational and spin–orbit terms. CCSD(T) is in a triple-zeta basis, with MP2's correction to quadruple zeta. A member may never have been made. The check that follows covers only the members that are marked as within it. A check on 9 measured activation energies (of β-hydride elimination from alkyls of B, Al and Ga, and of the decay of SiH4, Si2H6 and GeH4) missed its marks, as only 5 gave a saddle in PBE0. With ωB97M-V added for such saddles, 9 of the same cases give one, and ωB97M-V is off by a mean of 10 kJ/mol (6.3%), and most on Si2H6, whose saddle lies under its products. Its changes between like molecules are 83% off, and too few are clear for a verdict."], "members": [{"member": "HfEt4 (X = Et)", "note": "In enthalpy the saddle lies below the separate products, so parting those takes more than this barrier.", "ωB97M-V": 105.3, "PBE0-D3(BJ)": 118.5, "r²SCAN-D4": 109.4, "ωB97M(2)": 105.0, "CCSD(T)": 105.8}, {"member": "Hf(nPr)4 (X = nPr, propyl)", "note": "In enthalpy the saddle lies below the separate products, so parting those takes more than this barrier.", "ωB97M-V": 107.7, "PBE0-D3(BJ)": 114.4, "r²SCAN-D4": 107.7, "ωB97M(2)": 107.7, "CCSD(T)": 107.5}, {"member": "Hf(iPr)4 (X = iPr, isopropyl)", "note": "In enthalpy the saddle lies below the separate products, so parting those takes more than this barrier.", "ωB97M-V": 107.9, "PBE0-D3(BJ)": 112.9, "r²SCAN-D4": 104.2, "ωB97M(2)": 108.0, "CCSD(T)": 108.0}, {"member": "Hf(iBu)4 (X = iBu, isobutyl)", "note": "In enthalpy the saddle lies below the separate products, so parting those takes more than this barrier.", "ωB97M-V": 96.1, "PBE0-D3(BJ)": 100.8, "r²SCAN-D4": 94.9, "ωB97M(2)": 97.3}, {"member": "Hf(tBu)4 (X = tBu, tert-butyl)", "ωB97M-V": 151.1, "PBE0-D3(BJ)": 155.4, "r²SCAN-D4": 147.4, "ωB97M(2)": 151.5}, {"member": "Hf(vinyl)4 (X = vinyl, vinyl)", "note": "PBE0-D3(BJ) gave no saddle here that could be followed down to both sides, so for this barrier the structures and vibrations of the saddle and the reactants are ωB97M-V's. In enthalpy the saddle lies below the separate products, so parting those takes more than this barrier.", "ωB97M-V": 169.5, "PBE0-D3(BJ)": 179.3, "r²SCAN-D4": 174.0, "ωB97M(2)": 167.0, "CCSD(T)": 169.9}, {"member": "Hf(NHMe)4 (X = NHMe, methylamido)", "note": "In enthalpy the saddle lies below the separate products, so parting those takes more than this barrier.", "ωB97M-V": 167.1, "PBE0-D3(BJ)": 176.4, "r²SCAN-D4": 167.2, "ωB97M(2)": 168.6, "CCSD(T)": 169.1}, {"member": "Hf(NMe2)4 (X = NMe2, dimethylamido)", "note": "In enthalpy the saddle lies below the separate products, so parting those takes more than this barrier.", "ωB97M-V": 171.1, "PBE0-D3(BJ)": 180.9, "r²SCAN-D4": 170.4, "ωB97M(2)": 173.3, "CCSD(T)": 173.1}, {"member": "Hf(NEtMe)4 (X = NEtMe, ethylmethylamido)", "note": "In enthalpy the saddle lies below the separate products, so parting those takes more than this barrier.", "ωB97M-V": 160.2, "PBE0-D3(BJ)": 168.2, "r²SCAN-D4": 160.2, "ωB97M(2)": 163.0}, {"member": "Hf(NEt2)4 (X = NEt2, diethylamido)", "ωB97M-V": 163.5, "PBE0-D3(BJ)": 169.0, "r²SCAN-D4": 157.3, "ωB97M(2)": 165.6}, {"member": "Hf(NiPr2)4 (X = NiPr2, diisopropylamido)", "note": "PBE0-D3(BJ) gave no saddle here that could be followed down to both sides, so for this barrier the structures and vibrations of the saddle and the reactants are ωB97M-V's.", "ωB97M-V": 157.0, "PBE0-D3(BJ)": 163.0, "r²SCAN-D4": 152.5, "ωB97M(2)": 159.4}, {"member": "Hf(OMe)4 (X = OMe, methoxo)", "note": "In enthalpy the saddle lies below the separate products, so parting those takes more than this barrier.", "ωB97M-V": 225.1, "PBE0-D3(BJ)": 237.1, "r²SCAN-D4": 231.5, "ωB97M(2)": 227.1, "CCSD(T)": 234.9}, {"member": "Hf(OEt)4 (X = OEt, ethoxo)", "note": "PBE0-D3(BJ) gave no saddle here that could be followed down to both sides, so for this barrier the structures and vibrations of the saddle and the reactants are ωB97M-V's. In enthalpy the saddle lies below the separate products, so parting those takes more than this barrier.", "ωB97M-V": 197.6, "PBE0-D3(BJ)": 203.6, "r²SCAN-D4": 194.6, "ωB97M(2)": 201.1, "CCSD(T)": 210.7}, {"member": "Hf(OiPr)4 (X = OiPr, isopropoxo)", "note": "In enthalpy the saddle lies below the separate products, so parting those takes more than this barrier.", "ωB97M-V": 175.4, "PBE0-D3(BJ)": 184.0, "r²SCAN-D4": 174.8, "ωB97M(2)": 180.4}], "agreement": {"margin": 4.0, "all methods": {"on_each_member's_sign": {"agree": 14, "disagree": 0}, "on_each_pair's_order": {"agree": 78, "disagree": 0, "too_close_to_tell": 13}}, "PBE0-D3(BJ) against ωB97M-V": {"on_each_member's_sign": {"agree": 14, "disagree": 0}, "on_each_pair's_order": {"agree": 81, "disagree": 0, "too_close_to_tell": 10}, "mean_difference": 7.78, "mean_absolute_difference_as_percent_of_the_mean_size": 5.1, "mean_absolute_difference_in_changes_between_members_as_percent_of_their_mean_size": 7.6}, "r²SCAN-D4 against ωB97M-V": {"on_each_member's_sign": {"agree": 14, "disagree": 0}, "on_each_pair's_order": {"agree": 81, "disagree": 0, "too_close_to_tell": 10}, "mean_difference": -0.607, "mean_absolute_difference_as_percent_of_the_mean_size": 1.8, "mean_absolute_difference_in_changes_between_members_as_percent_of_their_mean_size": 9.8}, "ωB97M(2) against ωB97M-V": {"on_each_member's_sign": {"agree": 14, "disagree": 0}, "on_each_pair's_order": {"agree": 80, "disagree": 0, "too_close_to_tell": 11}, "mean_difference": 1.46, "mean_absolute_difference_as_percent_of_the_mean_size": 1.2, "mean_absolute_difference_in_changes_between_members_as_percent_of_their_mean_size": 5.0}, "CCSD(T) against ωB97M-V": {"on_each_member's_sign": {"agree": 8, "disagree": 0}, "on_each_pair's_order": {"agree": 22, "disagree": 0, "too_close_to_tell": 6}, "mean_difference": 3.46, "mean_absolute_difference_as_percent_of_the_mean_size": 2.2, "mean_absolute_difference_in_changes_between_members_as_percent_of_their_mean_size": 10.0}}}]}